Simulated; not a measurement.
{"formula": "BiVO4", "space_group": "I4_1/a", "property": "the electronic and static permittivities, Born charges and optical vibrations at Γ", "method": {"name": "the dielectric response, starting from the crystal as relaxed in B3LYP", "program": "our DFT code", "run_in": "B3LYP", "by_quantity": ["birefringence: B3LYP, of the electrons alone, at long wavelengths; in size", "refractive index: B3LYP, of the electrons alone, at long wavelengths"], "in_general": "Perturbation theory gives the electronic permittivity and, except in most magnets, the Born charges. Where it can't take the ground state's functional, another stands in. Harmonic vibrations give the ions' part. Against measurements, r²SCAN's electronic permittivity was typically 5% off (HSE06's 2%), at worst 31% high or 66% low, and the top frequency 3%. Across 120 crystals, r²SCAN's static permittivity was typically 4% off below 20, and 21% above. Our DFT code gives the electrons' response and force constants. A repeat uses VASP. Our own scripts take slopes where runs give only forces or Berry phases, impose symmetry and sum rules, find the modes, and apply Gonze and Lee's formulas.", "caveats": ["Our DFT code calculated the response to a field and the vibrations at Γ by perturbation theory in B3LYP, for the relaxed crystal. The force constants come from a coarser k-mesh than usual, and are corrected by the change that r²SCAN shows between the two. The field's k-mesh was a little too coarse. So the response is corrected by two thirds of the change that r²SCAN shows from that mesh to a converged one, since HSE06's electronic permittivity changed by about that share in our tests.", "Those differ slightly, which adds to the error of any difference between the runs, and can by itself fail a check."]}, "caution": "Some of these results are doubtful; see the notes after them.", "values": {"electronic_permittivity": 5.85, "static_permittivity": null, "refractive_index": 2.418, "birefringence": 0.175, "lowest_optical_vibration_at_Γ_in_cm⁻¹": -16, "highest_vibration_at_Γ_without_the_longitudinal_shift_in_cm⁻¹": 836, "highest_vibration_at_Γ_with_the_longitudinal_shift_in_cm⁻¹": 894}, "structure": {"origin_choice": 2, "cell": {"a": 5.16, "c": 11.781}, "sites": [["Bi", "4a", 0, 0.25, 0.125], ["V", "4b", 0, 0.25, 0.625], ["O", "16f", 0.1366, -0.002, 0.2977]], "relaxed_in": "B3LYP", "starting_structure": "a calculated one from the Materials Project"}, "notes_on_the_results": {"notes": ["Our DFT code calculated the response to a field and the vibrations at Γ by perturbation theory in B3LYP, for the relaxed crystal. The force constants come from a coarser k-mesh than usual, and are corrected by the change that r²SCAN shows between the two. The field's k-mesh was a little too coarse. So the response is corrected by two thirds of the change that r²SCAN shows from that mesh to a converged one, since HSE06's electronic permittivity changed by about that share in our tests. Uncorrected, its mean is 5.78.", "Electronic permittivity ε∞, with the ions held: 6.13 in the plane of a and b and 5.29 along c, with a mean of 5.85. Well below the gap and above the vibrations, the mean gives a refractive index of 2.418, and the birefringence is 0.175, with the lower index for a field along c.", "Born charges in e, as means over directions: Bi +5.77, V +5.10 (principal values +3.98, +5.65 and +5.65), O −2.72 (principal values −5.04, −2.16 and −0.94).", "The static permittivity is too unsure to count as a result. A polar vibration, at 12i cm⁻¹, is too near zero to tell whether the crystal would distort, since for such a vibration a real frequency under 28 cm⁻¹ can't be told from an imaginary one. From the electrons and the real vibrations alone, the static permittivity would be 160 in the plane of a and b and 8.54 along c, with a mean of 110.", "Optical vibrations at Γ, without the longitudinal shift, run from 16i to 836 cm⁻¹, and number 33. Other imaginary ones lie at 12i and 9i cm⁻¹. The lowest one's kinetic energy is 78% Bi and 14% O, and the highest one's 100% O. With the field that a long polar wave brings, the highest frequency in any direction is 894 cm⁻¹, and that vibration's kinetic energy is 67% O and 33% V."], "on_the_method": {"caveats": ["Other imaginary ones lie at 12i and 9i cm⁻¹.", "The static permittivity is too unsure to count as a result. A polar vibration, at 12i cm⁻¹, is too near zero to tell whether the crystal would distort, since for such a vibration a real frequency under 28 cm⁻¹ can't be told from an imaginary one."]}}, "run_times": {"this_calculation": ["Our DFT code, B3LYP DFPT Γ-point phonons with their ground state (12 atoms, 32 k-points): 5.7 min on 16 vCPUs (AMD EPYC).", "Our DFT code, r²SCAN DFPT Γ-point phonons with their ground state, 2 runs (12 atoms): 9 s (32 k-points) and 24 s (128 k-points) on 16 vCPUs.", "Our DFT code, B3LYP single point (12 atoms, 32 k-points): 21 s on 16 vCPUs (Intel Xeon).", "Our DFT code, B3LYP DFPT permittivity and Born charges with their ground state (12 atoms, 32 k-points): 1.9 min on 16 vCPUs (AMD EPYC).", "Our DFT code, r²SCAN DFPT permittivity and Born charges with their ground state (12 atoms, 32 k-points): 64 s on 4 vCPUs (AMD EPYC).", "Our DFT code, r²SCAN DFPT permittivity and Born charges with their ground state (12 atoms, 128 k-points, 128-point k-mesh for the density and further k-points of its own for the field's response): 6 s on 16 vCPUs (AMD EPYC).", "Together these used 2.4 vCPU-hours."]}}